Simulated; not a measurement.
{"formula": "Zr2ZnB2", "space_group": "Cmmm", "property": "relaxed structure and formation energy", "method": {"name": "r²SCAN", "program": "dft", "known_error": "On alloys and other crystals with few anions or none in our tests, it missed measured formation enthalpies by 0.05 eV per atom and volumes by 1.5% on average. Its competing phases and elements may have used any of our builds. Put on one zero, their energies agreed within 0.13 meV per atom in nine of ten, but about one magnetic run in fifty ended in another state."}, "notes": ["A learned potential took the relaxation's first steps, and DFT finished it. No distortion of lower symmetry was looked for, except any that an order of spins or orbitals brings, so the crystal may be unstable against one.", "The hull is built from a list of measured and predicted phases of these elements, in the same method. Most of those were relaxed by a learned potential and then loosely by DFT, which in a few left the potential's cell as it was.", "In our tests the cohesive energies of 22 transition metals missed by 0.4 eV per atom on average, and a compound carries its elements' errors in proportion.", "The states at the Fermi level are averaged over about 0.1 eV.", "Our list of phases has no other structure of this formula, so none was compared."], "values": {"formation_energy_eV_per_atom": -0.761, "energy_above_hull_meV_per_atom": 6, "cohesive_energy_eV_per_atom": 5.81, "band_gap_eV": 0.0, "states_at_fermi_level_per_eV_per_atom": 0.21, "unenhanced_sommerfeld_coefficient_mJ_per_K2_per_mol_of_atoms": 0.48, "density_g_per_cm3": 6.59, "volume_Å3_per_atom": 13.57, "magnetic_order": "none", "dimensions_of_bonding": 3, "is_polar": false, "nearest_neighbours_Å": {"B–B": 1.78, "Zr–B": 2.48, "Zn–B": 2.69}, "neighbours": {"Zr": "6 B (2 at 2.48 and 4 at 2.55 Å), 4 Zn at 2.90 Å and 7 Zr at 3.17 to 3.47 Å", "Zn": "2 B at 2.69 Å, 8 Zr at 2.90 Å and 2 Zn at 3.17 Å", "B": "2 B at 1.78 Å (127° apart), 6 Zr (2 at 2.48 and 4 at 2.55 Å) and 1 Zn at 2.69 Å"}, "lowest_mixture_of_other_formulas": [{"formula": "ZrB2", "space_group": "P6/mmm", "share_of_atoms": 0.6, "formation_energy_eV_per_atom": -1.063, "structure_is_from": "the Materials Project"}, {"formula": "ZrZn", "space_group": "Pm-3m", "share_of_atoms": 0.4, "formation_energy_eV_per_atom": -0.322, "structure_is_from": "the Materials Project"}], "energy_above_that_mixture_meV_per_atom": 6}, "structure": {"cell": {"a": 3.172, "b": 12.335, "c": 3.468}, "sites": [["Zr", "4i", 0, 0.1383, 0], ["Zn", "2c", 0.5, 0, 0.5], ["B", "4j", 0, 0.2823, 0.5]], "relaxed_in": "r²SCAN", "before_relaxation": {"source": "a calculated one from the Open Quantum Materials Database", "space_group": "Cmmm", "cell": {"a": 3.179, "b": 12.401, "c": 3.474}, "sites": [["Zr", "4i", 0, 0.1385, 0], ["Zn", "2c", 0.5, 0, 0.5], ["B", "4j", 0, 0.282, 0.5]]}}, "notes_on_the_results": {"notes": ["The formation energy is relative to ω-Zr (lower in r²SCAN than its usual form), hcp Zn and α-rhombohedral B.", "The relaxed crystal is itself among the listed phases, one from OQMD.", "No lower state came from starting with parallel spins.", "Its electrons could fill whole bands, but these overlap the next by at least 1.35 eV."]}, "run_times": {"relaxation_and_ground_state": ["The learned potential PET-MAD, first guess at the structure, which DFT may not use (5 atoms): 23 s on 4 vCPUs (AMD EPYC).", "r²SCAN single point, 5 runs (5 atoms): from 6 s (189 k-points, spin-polarised) to 12 s (1,280 k-points) on 4 vCPUs (AMD EPYC), summing to 41 s.", "r²SCAN relaxation (5 atoms, 540 k-points, 7 steps): 13 s on 4 vCPUs (AMD EPYC).", "r²SCAN relaxation (5 atoms, 1,280 k-points, 5 steps): 9 s on 16 vCPUs (AMD EPYC).", "r²SCAN single point with band energies (5 atoms, 672 k-points, bands at 506 k-points): 8 s on 4 vCPUs (AMD EPYC).", "Together these used 8.1 vCPU-minutes."]}}